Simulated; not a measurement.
{"formula": "Rh5B4", "space_group": "P6_3/mmc", "property": "surface energy and work function", "of": {"face": "(1 0 -1 0)", "termination": "Rh (out of Rh3B4), with 2 B (out of Rh3B4) at 0.96 Å, half a plane of Rh at 1.92 Å, Rh3B2 (out of Rh3B4) at 2.87 Å, Rh2B4 (out of Rh3B4) at 3.83 Å and 4 Rh at 4.79 Å beneath it as cut"}, "method": {"name": "r²SCAN on a slab", "program": "dft", "known_error": "In our r²SCAN tests, work functions were 0.2 eV too low on average and up to 0.7 (37 faces of 16 crystals), and five elements' mean surface energies within 21% of measurement; compounds' are untested."}, "notes": ["The surface stress is rough: in our test on one face of a metal, it went from 0.8 to 1.9 N/m with the mesh and the thickness.", "The cut isn't flat, but goes round some atoms.", "The slab is bare and stoichiometric. A learned potential (PET-OMat) chose its cut and starting positions, from which r²SCAN relaxed it, with its middle held. A reconstruction may have been missed, and no other thickness was tried."], "structure": {"cell": {"a": 3.318, "c": 20.298}, "sites": [["Rh", "2c", "1/3", "2/3", 0.25], ["Rh", "4e", 0, 0, 0.1476], ["Rh", "4f", "1/3", "2/3", 0.0474], ["B", "4f", "1/3", "2/3", 0.5859], ["B", "4f", "1/3", "2/3", 0.6963]], "relaxed_in": "r²SCAN", "starting_structure": "a measured one from the Crystallography Open Database", "slab": {"atoms": 72, "thickness_A": 11.5, "surface_cell": {"a": 3.32, "b": 20.3, "gamma": 90.0}}}, "values": {"surface_energy_J_per_m2": 2.66, "work_function_eV": 4.95, "tensile_surface_stress_averaged_over_directions_N_per_m": 2.8, "outer_atoms_move_out_from_slab_middle_A": {"Rh": -0.15}}, "ground_state": {"method": "r²SCAN", "program": "dft", "energy_above_hull_meV_per_atom": 0, "magnetic_order": "none"}, "notes_on_the_results": {"notes": ["The cut breaks 29.7 Rh–B (2.07 to 2.29 Å) and 20.8 Rh–Rh (2.72 to 2.83 Å) bonds per nm², besides 5.9 B–B (2.24 Å) contacts, for the two new faces together.", "Another cut of this face gives 2.57 J/m²."]}, "run_times": {"this_property": ["The learned potential PET-OMat, first guess at the structure, which DFT may not use (18 atoms): 8 s on 4 vCPUs (AMD EPYC).", "The learned potential PET-OMat, screening and relaxations of candidate slabs, 4 runs: from 2.0 min (at most 112 atoms, 1 face) to 7.9 min (at most 185 atoms, 7 faces) on 16 vCPUs (AMD EPYC), summing to 15 min.", "r²SCAN relaxation in a fixed cell, 4 runs (cell with vacuum): from 10 s (18 atoms, 121 k-points, 5 steps) to 2.2 min (72 atoms, 22 k-points, 6 steps) on 16 vCPUs (AMD EPYC), summing to 4.6 min.", "r²SCAN single point, 7 runs: from 9 s (18 atoms, 289 k-points, cell with vacuum) to 1.9 min (72 atoms, 51 k-points, cell with vacuum) on 16 vCPUs (AMD EPYC), summing to 6.1 min.", "Together these used 6.7 vCPU-hours.", "These runs were for 4 cuts of its faces together."]}}